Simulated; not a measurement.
{"formula": "Ti2Ta2NbC5", "space_group": "R3m", "property": "electric field gradients and quadrupole couplings", "method": {"name": "r²SCAN", "program": "dft", "known_error": "In our tests on 74 crystals, 83 quadrupole couplings of various elements lay typically 10% from the measured ones, and within 25% four times in five, though small ones can be far off."}, "notes": ["The gradients are for atoms at rest. Vzz is the tensor's principal value of largest size. A coupling is the size of eQVzz/h, for the isotope's tabulated quadrupole moment Q (Stone, IAEA, INDC(NDS)-0833, 2021). A site's number counts its element's sites in the structure's order.", "Spin–orbit coupling is left out, which can move the gradients at and beside Ta. In our tests it moved some heavy elements' by next to nothing, and Bi's in Bi₂Se₃ by over half."], "caution": "Some of these results are doubtful; see the notes after them.", "values": {"sites": {"Ti1": {"Vzz_1e21_V_per_m2": 0.42, "asymmetry": 0.0, "isotope": "49Ti", "quadrupole_coupling_size_MHz": 2.53, "highest_NQR_line_MHz": 0.543}, "Ti2": {"Vzz_1e21_V_per_m2": 0.43, "asymmetry": 0.0, "isotope": "49Ti", "quadrupole_coupling_size_MHz": 2.6, "highest_NQR_line_MHz": 0.556}, "Ta1": {"Vzz_1e21_V_per_m2": 0.48, "asymmetry": 0.0, "isotope": "181Ta", "quadrupole_coupling_size_MHz": 36.5, "highest_NQR_line_MHz": 7.83}, "Ta2": {"Vzz_1e21_V_per_m2": -0.87, "asymmetry": 0.0, "isotope": "181Ta", "quadrupole_coupling_size_MHz": 67.0, "highest_NQR_line_MHz": 14.4}, "Nb": {"Vzz_1e21_V_per_m2": -0.38, "asymmetry": 0.0, "Vzz_axis": "along c", "isotope": "93Nb", "quadrupole_coupling_size_MHz": 2.95, "highest_NQR_line_MHz": 0.492}, "C1": {"Vzz_1e21_V_per_m2": 0.05, "asymmetry": 0.0}, "C2": {"Vzz_1e21_V_per_m2": 0.06, "asymmetry": 0.0}, "C3": {"Vzz_1e21_V_per_m2": 0.01}, "C4": {"Vzz_1e21_V_per_m2": 0.19, "asymmetry": 0.0}, "C5": {"Vzz_1e21_V_per_m2": -0.04}}}, "structure": {"cell": {"a": 3.126, "c": 38.201}, "sites": [["Ti", "3a", 0, 0, 0], ["Ti", "3a", 0, 0, 0.3974], ["Ta", "3a", 0, 0, 0.1986], ["Ta", "3a", 0, 0, 0.6002], ["Nb", "3a", 0, 0, 0.7972], ["C", "3a", 0, 0, 0.0968], ["C", "3a", 0, 0, 0.3], ["C", "3a", 0, 0, 0.4985], ["C", "3a", 0, 0, 0.6985], ["C", "3a", 0, 0, 0.8994]], "relaxed_in": "r²SCAN", "starting_structure": "a calculated one from the Materials Project"}, "ground_state": {"method": "r²SCAN", "program": "dft", "energy_above_hull_meV_per_atom": 40, "magnetic_order": "none"}, "notes_on_the_results": {"notes": ["At Nb, a coarser mesh of k-points changes the gradient by 8%.", "By Löwdin's projections, Nb's d orbitals hold 3.92 electrons, and dxy + dx²−y² − (dxz + dyz)/2 − dz² is 0.00, with z along the axis of Vzz. These counts move charge from anions to cations, so they compare only between sites with like neighbours, and to about 0.03 electron. A positive imbalance makes Vzz more positive, but uneven p orbitals, which aren't counted, often outweigh it.", "At Ti1, Ti2, Ta1, Ta2, C1, C2, C3, C4 and C5, a coarser mesh of k-points may change the gradient by up to a quarter, or by 0.04 × 10²¹ V/m² where it is small.", "At C3 the asymmetry comes out as 0.00. Only Vzz is given as a value, and it shows only that the gradient is near zero, since in a metal so small a one may be mostly the k-mesh's noise.", "At C5 the asymmetry comes out as 0.00. Only Vzz is given as a value, and it shows only that the gradient is near zero, since in a metal so small a one may be mostly the k-mesh's noise."]}, "run_times": {"this_property": ["r²SCAN single point with electric field gradients, 2 runs (10 atoms): 10 s (1,600 k-points) and 29 s (4,563 k-points) on 16 vCPUs (AMD EPYC).", "r²SCAN single point (10 atoms, 1,024 k-points): 28 s on 4 vCPUs (AMD EPYC).", "Together these used 12 vCPU-minutes."]}}